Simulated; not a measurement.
{"formula": "Sr5(PO4)3Br", "space_group": "P6_3/m", "property": "effective masses", "method": {"name": "r²SCAN without spin–orbit coupling or phonons, as the bare bands' conductivity masses, averaged over each edge's carriers at 300 K", "program": "The DFT code and BoltzTraP2 26.3.1", "known_error": "We have no test on bands as narrow as its holes', whose masses depend strongly on the functional, and whose real carriers often hop as small polarons, while in our tests the electrons' masses of 12 semiconductors were 8% off HSE06's."}, "notes": ["A carrier's mass is the harmonic mean over directions.", "The distance to the next band is the least at one k-point, among the states within 0.1 eV of the edge.", "The remaining notes are on the crystal's structure and ground state.", "The gap in r²SCAN is typically 20 to 30% too narrow, by our tests."], "caution": "Some of these results are doubtful; see the notes after them.", "values": {"electron_mass_mₑ": 0.46, "electron_masses_by_direction_mₑ": {"in the ab plane": 0.49, "along c": 0.41}, "electron_density_of_states_mass_mₑ": 0.45, "effective_density_of_conduction_states_at_300_K_per_cm3": 7.6e+18, "conduction_bottom_at": "Γ", "distance_to_the_next_conduction_band_eV": 0.58, "hole_mass_mₑ": 5.1, "hole_masses_by_direction_mₑ": {"in the ab plane": 6.3, "along c": 3.6}, "hole_density_of_states_mass_mₑ": 7.6, "effective_density_of_valence_states_at_300_K_per_cm3": 5.3e+20, "valence_top_at": "M", "distance_to_the_next_valence_band_eV": 0.0}, "structure": {"cell": {"a": 9.993, "c": 7.205}, "sites": [["Sr", "4f", "1/3", "2/3", 0.0019], ["Sr", "6h", 0.0066, 0.2633, 0.25], ["P", "6h", 0.4098, 0.3724, 0.25], ["O", "6h", 0.1394, 0.6564, 0.25], ["O", "6h", 0.5354, 0.1244, 0.25], ["O", "12i", 0.0909, 0.3595, 0.5762], ["Br", "2b", 0, 0, 0]], "relaxed_in": "r²SCAN", "starting_structure": "a measured one from the Crystallography Open Database"}, "ground_state": {"method": "r²SCAN", "program": "dft", "energy_above_hull_meV_per_atom": 0, "magnetic_order": "none"}, "notes_on_the_results": {"notes": ["HSE06 puts the valence top at Γ, so the holes' masses may differ from these."]}, "run_times": {"this_property": ["r²SCAN single point with band energies, 5 runs (42 atoms, 36 k-points): from 19 s (bands at 20 k-points) to 89 s (bands at 320 k-points) on 16 vCPUs (AMD EPYC), summing to 4.5 min.", "BoltzTraP2, band interpolation and Boltzmann transport (42 atoms, 13 bands, 183 irreducible k-points): 5 s on 4 vCPUs (AMD EPYC).", "Together these used 72 vCPU-minutes."]}}